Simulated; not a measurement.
{"formula": "Nb3Te4Se2", "space_group": "P3m1", "property": "relaxed structure and formation energy", "method": {"name": "r²SCAN+rVV10", "program": "dft", "known_error": "On layered crystals in our tests, it missed measured formation enthalpies by 0.08 eV per atom and volumes by 1.9% on average. Its competing phases and elements may have used any of our builds. Put on one zero, their energies agreed within 0.13 meV per atom in nine of ten, but about one magnetic run in fifty ended in another state."}, "notes": ["A learned potential took the relaxation's first steps, and DFT finished it. No distortion of lower symmetry was looked for, except any that an order of spins or orbitals brings, so the crystal may be unstable against one.", "The values with spin–orbit coupling rest on a further run, with no atom moved and the spins started along c. All the others leave it out.", "The hull is built from a list of measured and predicted phases of these elements, in the same method. Most of those were relaxed by a learned potential and then loosely by DFT, which in a few left the potential's cell as it was.", "In our tests the cohesive energies of 22 transition metals missed by 0.4 eV per atom on average, and a compound carries its elements' errors in proportion.", "The states at the Fermi level are averaged over about 0.1 eV.", "A label such as Nb1 counts that element's sites, in the structure's order.", "The formation energy is relative to bcc Nb, trigonal Te and trigonal Se.", "Our list of phases has no other structure of this formula, so none was compared.", "r²SCAN+rVV10 can give a metal moments that are too large, or that the real one lacks, and can choose the wrong order."], "caution": "Some of these results are doubtful; see the notes after them.", "values": {"formation_energy_eV_per_atom": -0.665, "energy_above_hull_meV_per_atom": 42, "cohesive_energy_eV_per_atom": 4.64, "band_gap_eV": 0.0, "states_at_fermi_level_per_eV_per_atom": 0.4, "unenhanced_sommerfeld_coefficient_mJ_per_K2_per_mol_of_atoms": 0.94, "density_g_per_cm3": 6.55, "volume_Å3_per_atom": 26.69, "magnetic_order": "antiferromagnetic", "kind_of_order_is_decided_in_this_method": false, "net_moment_μB_per_formula_unit": 0.0, "formation_energy_with_spin_orbit_eV_per_atom": -0.663, "band_gap_with_spin_orbit_eV": 0.0, "states_at_fermi_level_with_spin_orbit_per_eV_per_atom": 0.41, "dimensions_of_bonding": 2, "is_polar": true, "nearest_neighbours_Å": {"Nb–Se": 2.64, "Nb–Te": 2.79}, "neighbours": {"Nb1 and Nb3": "6 Te at 2.79 to 2.80 Å [NbTe₆ trigonal prism]", "Nb2": "6 Se (3 at 2.64 and 3 at 2.65 Å) [NbSe₆ trigonal prism]", "Te1, Te2, Te3 and Te4": "3 Nb at 2.79 to 2.80 Å", "Se1 and Se2": "3 Nb at 2.64 to 2.65 Å"}, "shortest_distances_of_other_pairs_Å": {"Nb–Nb": 3.61}, "lowest_mixture_of_other_formulas": [{"formula": "NbTe2", "space_group": "C2/m", "share_of_atoms": 0.5, "formation_energy_eV_per_atom": -0.547, "structure_is_from": "the Materials Project"}, {"formula": "Nb5Se8", "space_group": "P6_3/mmc", "share_of_atoms": 0.361, "formation_energy_eV_per_atom": -1.054, "structure_is_by_analogy": true}, {"formula": "NbTe4", "space_group": "P4/ncc", "share_of_atoms": 0.139, "formation_energy_eV_per_atom": -0.385, "structure_is_from": "the Materials Project"}], "energy_above_that_mixture_meV_per_atom": 42}, "structure": {"cell": {"a": 3.614, "c": 21.232}, "sites": [["Nb", "1a", 0, 0, 0], ["Nb", "1a", 0, 0, 0.3475], ["Nb", "1b", "1/3", "2/3", 0.6655], ["Te", "1a", 0, 0, 0.578], ["Te", "1a", 0, 0, 0.7529], ["Te", "1b", "1/3", "2/3", 0.0876], ["Te", "1b", "1/3", "2/3", 0.9126], ["Se", "1b", "1/3", "2/3", 0.2709], ["Se", "1b", "1/3", "2/3", 0.4241]], "relaxed_in": "r²SCAN+rVV10", "before_relaxation": {"source": "a calculated one from the Alexandria database", "space_group": "P3m1", "cell": {"a": 3.599, "c": 22.067}, "sites": [["Nb", "1a", 0, 0, 0], ["Nb", "1a", 0, 0, 0.3491], ["Nb", "1b", "1/3", "2/3", 0.6685], ["Te", "1a", 0, 0, 0.5827], ["Te", "1a", 0, 0, 0.7539], ["Te", "1b", "1/3", "2/3", 0.086], ["Te", "1b", "1/3", "2/3", 0.9146], ["Se", "1b", "1/3", "2/3", 0.2745], ["Se", "1b", "1/3", "2/3", 0.4238]]}}, "notes_on_the_results": {"notes": ["Through their 6 Te, Nb1 and Nb3 each share edges with 6 Nb. Through its 6 Se, Nb2 shares edges with 6 Nb.", "The strongest bonds, judged by their lengths, form layers, and the shortest contact between those is Te–Se at 3.88 Å.", "The relaxed crystal is itself among the listed phases, one from Alexandria.", "The magnetic order is undecided, since the lowest states are too close to rank with confidence."]}, "run_times": {"relaxation_and_ground_state": ["The learned potential PET-MAD, first guess at the structure, which DFT may not use (9 atoms): 11 s on 4 vCPUs (Intel Xeon).", "r²SCAN+rVV10 single point, 2 runs (9 atoms): 15 s (242 k-points, light settings) and 26 s (98 k-points, spin-polarised) on 4 vCPUs (AMD EPYC).", "r²SCAN+rVV10 single point, 18 runs (spin-polarised, light settings): from 11 s (9 atoms, 242 k-points) to 69 s (36 atoms, 72 k-points) on 16 vCPUs (AMD EPYC), summing to 7.8 min.", "r²SCAN+rVV10 relaxation, 5 runs (spin-polarised): from 28 s (9 atoms, 441 k-points, 5 steps) to 78 s (18 atoms, 225 k-points, 4 steps) on 16 vCPUs (AMD EPYC), summing to 3.7 min.", "r²SCAN+rVV10 single point with band energies (18 atoms, 225 k-points, bands at 68 k-points, spin-polarised): 67 s on 16 vCPUs (AMD EPYC).", "r²SCAN+rVV10 single point with density of states (18 atoms, 64 k-points, 512-point k-mesh for the density of states, spin-polarised): 35 s on 16 vCPUs (AMD EPYC).", "r²SCAN+rVV10+SOC single point with density of states (18 atoms, 64 k-points, 512-point k-mesh for the density of states): 83 s on 16 vCPUs (AMD EPYC).", "Together these used 3.9 vCPU-hours."]}}